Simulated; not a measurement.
{"formula": "MnB4", "space_group": "P2_1/c", "property": "relaxed structure and ground state", "method": {"name": "vdW-DF2", "program": "VASP 6.6.1", "in_general": "The crystal is relaxed with density functional theory in VASP, a plane-wave PAW code, using vdW-DF2, a nonlocal van der Waals functional, with spin. DFT starts from a learned potential's guess (PET-MAD or PET-OMat) where that lies near the starting structure, and from the starting structure too where the guess goes far. A few collinear magnetic orders are tried wherever a moment survives, and the relaxation keeps the starting symmetry unless such an order lowers it. All this is at 0 K, for perfectly ordered crystals, without zero-point energy, spin–orbit coupling or a Hubbard U. VASP gives the energies, forces and stresses, and our own optimiser moves the atoms and the cell, with the stress corrected for the finite cutoff."}, "values": {"volume_Å3_per_atom": 7.52, "density_g_per_cm3": 4.34, "formation_energy_eV_per_atom": -0.175, "band_gap_eV": 0.0, "magnetic_order": "none"}, "structure": {"cell": {"a": 5.553, "b": 5.371, "c": 5.579, "beta": 115.35}, "sites": [["Mn", "4e", 0.2288, 0.0003, 0.2236], ["B", "4e", 0.1374, 0.6845, 0.3618], ["B", "4e", 0.1692, 0.1337, 0.8284], ["B", "4e", 0.3384, 0.6331, 0.1587], ["B", "4e", 0.3672, 0.1777, 0.6313]], "relaxed_in": "vdW-DF2", "starting_structure": "a calculated one from the Materials Project", "before_relaxation": {"space_group": "P2_1/c", "cell": {"a": 5.422, "b": 5.327, "c": 5.455, "beta": 114.82}, "sites": [["Mn", "4e", 0.2287, 0.0006, 0.2223], ["B", "4e", 0.1352, 0.6871, 0.362], ["B", "4e", 0.1707, 0.1299, 0.8244], ["B", "4e", 0.3367, 0.6293, 0.1582], ["B", "4e", 0.3706, 0.1814, 0.6255]]}}, "notes_on_the_results": {"notes": ["Relaxed MnB₄: space group P2_1/c, 20 atoms in the primitive cell, 7.52 Å³ per atom, 4.34 g/cm³", "Neighbours: Mn has 12 B at 2.02 to 2.35 Å and 1 Mn at 2.69 Å. B1 has 4 B at 1.74 to 1.92 Å and 3 Mn (1 at 2.02, 1 at 2.11 and 1 at 2.12 Å). B2 has 4 B (1 at 1.74, 1 at 1.85 and 2 at 1.87 Å) and 3 Mn (1 at 2.12, 1 at 2.20 and 1 at 2.22 Å). B3 has 4 B at 1.69 to 1.92 Å and 3 Mn (1 at 2.14, 1 at 2.32 and 1 at 2.35 Å). B4 has 4 B (1 at 1.69, 1 at 1.85 and 2 at 1.87 Å) and 3 Mn (1 at 2.05, 1 at 2.25 and 1 at 2.27 Å).", "DFT ends in this structure both from the starting structure and from a learned potential's guess.", "Formation energy: −0.175 eV per atom, from antiferromagnetic γ-Mn (space group I4/mmm, not its usual form) and α-rhombohedral B (space group R-3m).", "Magnetism: no moments. No lower state came from starting with parallel or opposed spins.", "Band gap (vdW-DF2): none, as the valence and conduction bands overlap, by at least 0.12 eV. The density of states at the Fermi level, averaged over about 0.1 eV, is 0.05 per eV per atom."]}, "run_times": {"this_calculation": ["VASP, vdW-DF2 single point, 19 runs: from 59 s (20 atoms, 32 k-points, spin-polarised, light settings) to 14 min (40 atoms, 90 k-points, spin-polarised, light settings) on 32 vCPUs, summing to 68 min.", "The learned potential PET-OMat, finite-difference Hessian to precondition DFT's relaxation, 3 runs (20 atoms): 10 to 13 s each on 4 vCPUs (AMD EPYC), summing to 35 s.", "VASP, vdW-DF2 relaxation, 3 runs (20 atoms): from 3.2 min (56 k-points, 5 steps) to 5.2 min (300 k-points, 3 steps) on 32 vCPUs (AMD EPYC), summing to 13 min.", "VASP, vdW-DF2 single point with band energies (20 atoms, 300 k-points, bands at 1,033 k-points): 8.3 min on 32 vCPUs (AMD EPYC).", "Together these used 48 vCPU-hours."]}}